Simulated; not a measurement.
{"formula": "Au3NbTe2Se2", "space_group": "Cmm2", "property": "refractive index and optical absorption", "method": {"name": "r²SCAN+rVV10 by independent particles, moved to HSE06's gap, without excitons, local fields, phonons or spin–orbit coupling", "program": "dft", "known_error": "In our tests on 54 crystals with direct gaps over 1.2 eV, it missed the refractive index measured below the gap by 3% on average, while Abbe numbers were about a quarter too high, and absorption near the edge was often only half the measured."}, "notes": ["If p, d or f levels of Au and Te form a band edge, spin–orbit coupling mixes them, which can brighten a weak or forbidden transition, though not one that parity forbids.", "The onsets share the error of HSE06's gap. In our tests on 150 semiconductors to which it gave 1 to 4 eV, HSE06 missed the measured gap by 0.3 eV on average, and was up to about 1 eV too narrow in ionic ones.", "Coordinates of k are in the reciprocal axes of the conventional cell.", "The remaining notes are on the crystal's structure and ground state.", "Without spin–orbit coupling, a narrow gap in r²SCAN+rVV10 of a compound of Sb, Te, Hg or Tl can be too wide as well as too narrow."], "caution": "Some of these results are doubtful; see the notes after them.", "values": {"refractive_index_at_long_wavelengths": 3.11, "electronic_permittivity": 9.68, "refractive_index_at_589_nm": 4.09, "refractive_index_at_589_nm_by_polarisation": {"along a": 4.09, "along b": 4.11, "along c": 4.1}, "birefringence_at_long_wavelengths": 0.082, "birefringence_at_589_nm": 0.02, "abbe_number": null, "onset_of_direct_absorption_at_1_per_μm_eV": 1.91, "onset_above_band_gap_eV": 0.38, "onset_of_direct_absorption_at_10_per_μm_eV": 2.12, "direct_absorption_at_589_nm_per_μm": 9.3, "efficiency_of_an_ideal_solar_cell_0.5_μm_thick_by_direct_absorption_percent": 19.0}, "structure": {"cell": {"a": 8.468, "b": 8.817, "c": 6.085}, "sites": [["Au", "2a", 0, 0, 0], ["Au", "4c", 0.25, 0.25, 0.4862], ["Nb", "2a", 0, 0, 0.495], ["Te", "4d", 0.2668, 0, 0.2345], ["Se", "4e", 0, 0.2304, 0.7309]], "relaxed_in": "r²SCAN+rVV10", "starting_structure": "a calculated one from the Open Quantum Materials Database"}, "ground_state": {"method": "r²SCAN+rVV10", "program": "dft", "energy_above_hull_meV_per_atom": 129, "magnetic_order": "none"}, "notes_on_the_results": {"notes": ["Every transition is moved up by 0.48 eV, which makes the least direct gap 1.87 eV, as in HSE06. The band gap in HSE06 is 1.53 eV, and without phonons nothing is absorbed between the two.", "The transition across r²SCAN+rVV10's least direct gap, at a point near k = (0, 1, 0.32), is forbidden or nearly so: its Kane energy 2|p|²/m is under 0.01 eV. The first transition at that point whose mean Kane energy is 1 eV or more lies 0.17 eV higher.", "The polarisations' onsets lie close together: their spread, from where one reaches 1 per μm to where all do, is 0.07 eV.", "Up to 9 eV, the mean ε₂, smoothed, has peaks of 16 at 2.8 eV, 11 at 4.3 eV and 6.9 at 7.4 eV.", "Light of 589 nm lies above the direct gap, so the index there is the real part of a complex one, which we haven't tested and which can change fast with the wavelength. The mean index rises by 0.6431 from 656 to 486 nm, for an Abbe number of 4.8, which doesn't count, since the crystal absorbs at or near those wavelengths.", "Sunlight (AM1.5G) offers 27.9 mA/cm² above the band gap of 1.53 eV, of which a film 500 nm thick on a mirror, with no reflection at its front, absorbs 16.9 by direct transitions. With only the radiative loss of a perfect absorber with that gap, a film's efficiency would be 19.0%. With so indirect a gap a real film also absorbs with a phonon's help, as silicon does, and could be far more efficient.", "Spin–orbit coupling, which is left out, narrows the band gap by 0.07 eV, but hardly changes the least direct one."]}, "run_times": {"this_property": ["HSE06 single point with band energies (8 atoms, 105 k-points, bands at 7 k-points): 57 s on 16 vCPUs (AMD EPYC).", "r²SCAN+rVV10 single point with independent-particle optics, 2 runs (8 atoms, 96 k-points): 38 s (1 k-point for the optics, 18 empty bands) and 6.0 min (46 empty bands) on 4 vCPUs (AMD EPYC).", "Together these used 42 vCPU-minutes."]}}